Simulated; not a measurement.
{"material": "amorphous Si₈₃P₁₇ oxide", "nominal_atomic_percent": {"O": 67.59, "P": 5.51, "Si": 26.9}, "how_its_cells_were_made": "The learned potential PET-MAD-S 1.6 cooled 6 melts of about 101 atoms (starting temperature 4400 to 4500 K) at 98 to 99 K/ps, with its pressure corrected to DFT's, to 45% of their starting temperature, and then to 300 K in a few ps. VASP, in r²SCAN+rVV10 without spin, then relaxed each glass's atoms and volume at 0 K. Springs kept the hot anions from pairing. So fast a quench leaves more disorder than a real glass has, and the composition may really crystallise or unmix.", "cells": 6, "density": {"method": "The volume that VASP's r²SCAN+rVV10 gave after the learned potential's quench.", "known_error": "It was 4% from the measured density (root mean square) in 45 oxide glasses and dense films.", "g_per_cm3": 2.33}, "thermal_conductivity": {"method": "Calculated by the harmonic theory of Allen and Feldman, in r²SCAN+rVV10 without spin, by our plane-wave PAW DFT code. That relaxed each cell's atoms again at its volume, to 0.003 eV/Å, and found its force constants by perturbation theory, at 500 eV and Γ. They were interpolated to 4×4×4 wavevectors, with the long-ranged forces of the Born charges. A mode's diffusivity sums its couplings to the others by the heat flux, and we gave that sum's delta function a Gaussian's standard deviation of 1.5 to 1.6 meV, which is four spacings of the lower half of the modes. The modes have Bose–Einstein statistics, and the structure is frozen at every temperature. Anharmonicity, the long free paths of sound waves, any electrons' heat and a film's interfaces are left out.", "known_error": "It usually reads low, and it failed its check on films. For about 55 bulk oxide glasses at room temperature, it gave a median 0.8 of the measured value, and 0.65 to 1.1 for eight in ten. About a quarter of those were measured as diffusivities, which we multiplied by our own heat capacities. For 19 oxide and nitride films the median was 0.8 too, but that range was 0.5 to 1.6, and it predicted the changes between one laboratory's films no better than assuming none. In–Zn and In–Ga–Zn oxides read 0.45 to 0.75, and no oxide of Hf or Zr could be checked. Other temperatures are nearly unchecked, and the cold values can be much lower still, as Si₃N₄'s was at 100 K.", "numerical_tests": "In tests on three to fourteen oxide cells each, other k-points, a higher cutoff or HSE06 moved the value at 300 K by under 2%. Twice the atoms moved Al₂O₃'s by 2%, and SiO₂'s by −1 ± 8%. VASP's force constants, with our own sum, agreed within 3% in two cells.", "at_300_k_w_per_m_k": 0.857, "its_standard_error_over_the_cells": 0.02, "by_cell_at_300_k_w_per_m_k": {"1": 0.799, "2": 0.817, "3": 0.928, "4": 0.875, "5": 0.858, "6": 0.863}, "thermal_diffusivity_at_300_k_mm2_per_s": 0.504, "by_temperature_w_per_m_k": {"100 K": 0.42, "150 K": 0.586, "200 K": 0.704, "250 K": 0.79, "300 K": 0.857, "400 K": 0.949, "500 K": 1.01, "600 K": 1.05}}, "minimum_thermal_conductivity": {"method": "Cahill and Pohl's formula, for comparison, with the speeds of sound from Voigt's averages of VASP's r²SCAN+rVV10 elastic constants. For those a learned potential proposed how the ions follow a strain.", "known_error": "For about 75 oxides and nitrides, the value at 300 K was a median 1.0 times the measured one, and 0.7 to 1.6 for eight in ten. Such cells' Young's moduli average about a fifth under the measured ones, so the speeds are probably a tenth low.", "longitudinal_and_transverse_speeds_km_per_s": [5.47, 3.27], "at_300_k_w_per_m_k": 1.0, "at_high_temperature_w_per_m_k": 1.1}, "thermodynamics": {"method": "Our harmonic sums over the same r²SCAN+rVV10 modes of our DFT code, at constant volume.", "known_error": "They weren't checked against measurements. They leave out anharmonicity, expansion, the glass transition and the configurational entropy.", "heat_capacity_j_per_g_k": {"100 K": 0.262, "150 K": 0.409, "200 K": 0.534, "250 K": 0.64, "300 K": 0.73, "400 K": 0.869, "500 K": 0.965, "600 K": 1.03}, "vibrational_entropy_at_300_k_j_per_k_and_mole_of_atoms": 14.2, "zero_point_energy_mev_per_atom": 105.0}, "vibrations": {"method": "Our sums over the same harmonic r²SCAN+rVV10 modes and Allen–Feldman diffusivities of our DFT code, with the cells pooled. A participation ratio is 1 where all atoms share a mode's energy equally.", "known_error": "They weren't checked against measurements. In four cells of various glasses, VASP's wavenumbers agreed within about 5 cm⁻¹ (root mean square). So small a cell describes the lowest band poorly, and overstates a localised mode's participation ratio.", "columns": ["per cent of the modes", "their mean diffusivity in mm²/s", "per cent of the conductivity at 300 K", "their mean participation ratio at Γ", "per cent of the infrared intensity at Γ, by the Born charges of every cell"], "by_wavenumber_per_cm": {"0 to 100": [6.5, 0.836, 18.3, 0.44, 0.1], "100 to 200": [11.1, 0.728, 26.2, 0.5, 0.3], "200 to 300": [11.0, 0.605, 20.0, 0.49, 0.7], "300 to 400": [12.9, 0.45, 15.6, 0.48, 3.5], "400 to 500": [12.0, 0.305, 8.6, 0.45, 11.6], "500 to 600": [5.8, 0.252, 2.9, 0.39, 2.7], "600 to 700": [4.9, 0.348, 2.7, 0.39, 2.7], "700 to 800": [6.2, 0.336, 2.6, 0.32, 3.7], "800 to 900": [7.0, 0.178, 1.3, 0.24, 5.3], "900 to 1000": [3.3, 0.069, 0.2, 0.09, 14.3], "1000 to 1100": [7.6, 0.171, 0.7, 0.2, 35.4], "1100 to 1200": [6.9, 0.259, 0.7, 0.22, 13.9], "1200 to 1300": [3.2, 0.211, 0.2, 0.12, 3.7], "1300 to 1400": [1.4, 0.042, 0.0, 0.04, 2.2], "1400 to 1500": [0.1, 0.002, 0.0, 0.03, 0.1]}}, "dielectric_response": {"method": "Perturbation theory in r²SCAN+rVV10 by our DFT code, on a shifted 2×2×2 mesh, with the ions' part from the harmonic modes at Γ. One soft mode can dominate that part in a cell, so these are medians over every cell.", "known_error": "These weren't themselves checked against measurements. In 356 oxide cells both constants were a median 2% above those of a method in VASP, whose static constant erred by about 25% against measured oxides. That one was 1.6 to 1.8 times too high for five of nine films with much La or Zr, and only 0.4 to 0.6 of the four highest measured constants, those of Nb₂O₅, SrTa₂O₆, LaLuO₃ and a bismuth borate.", "electronic_dielectric_constant": 2.19, "static_dielectric_constant": 4.11, "mean_born_charges_e": {"O": -1.57, "P": 3.38, "Si": 3.26}}, "run_times": ["r²SCAN+rVV10 relaxation, perturbation theory with a field and Allen–Feldman sums in our DFT code, 6 runs (98 to 102 atoms): 400 to 457 s each on 16 vCPUs (AMD EPYC)."]}